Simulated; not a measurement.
{"formula": "Sr10CoFe4Mo5O30", "space_group": "P1", "property": "a calculation that gave no result", "of": {"calculation": "an absorption spectrum", "settings": {"gap": "HSE06", "wavelength": 589, "thickness": 500}}, "method": {"name": "an absorption spectrum, for the crystal as relaxed in r²SCAN+U (U = 2.3 eV on Co, 2.5 eV on Fe and 2.7 eV on Mo)", "program": "dft"}, "notes": ["The remaining notes are on the crystal's structure and ground state.", "The crystal's structure is within 0.1 Å of space group P-1.", "In our tests on oxides, the gap in r²SCAN with a U missed measured ones by 0.5 eV on average, and was about as often too wide as too narrow.", "r²SCAN+U can choose the wrong magnetic order, or give one to a crystal that really has none.", "With a U, an order of the d orbitals can distort a crystal far more than it really does."], "caution": "The crystal's structure or ground state is in some doubt; see the notes after the results.", "structure": {"cell": {"a": 7.979, "b": 9.661, "c": 9.689, "alpha": 80.16, "beta": 66.11, "gamma": 65.98}, "sites": [["Sr", "1a", 0, 0, 0], ["Sr", "1a", 0.0934, 0.6023, 0.2015], ["Sr", "1a", 0.1986, 0.1994, 0.397], ["Sr", "1a", 0.2961, 0.7987, 0.6029], ["Sr", "1a", 0.3965, 0.4008, 0.7959], ["Sr", "1a", 0.4912, 0.0024, 0.0014], ["Sr", "1a", 0.5978, 0.6002, 0.1965], ["Sr", "1a", 0.6947, 0.1991, 0.3998], ["Sr", "1a", 0.7964, 0.7992, 0.599], ["Sr", "1a", 0.8918, 0.4023, 0.7999], ["Co", "1a", 0.4455, 0.7008, 0.8991], ["Fe", "1a", 0.0454, 0.3005, 0.0994], ["Fe", "1a", 0.2462, 0.4996, 0.4993], ["Fe", "1a", 0.6448, 0.901, 0.3004], ["Fe", "1a", 0.8461, 0.0996, 0.6992], ["Mo", "1a", 0.1473, 0.8993, 0.2998], ["Mo", "1a", 0.345, 0.1003, 0.6998], ["Mo", "1a", 0.5452, 0.3016, 0.0983], ["Mo", "1a", 0.7463, 0.4999, 0.4988], ["Mo", "1a", 0.9445, 0.701, 0.9002], ["O", "1a", 0.0127, 0.9705, 0.5026], ["O", "1a", 0.0372, 0.4923, 0.9698], ["O", "1a", 0.0547, 0.1082, 0.2257], ["O", "1a", 0.0854, 0.6268, 0.6925], ["O", "1a", 0.1065, 0.079, 0.7114], ["O", "1a", 0.1794, 0.7193, 0.8895], ["O", "1a", 0.2125, 0.1689, 0.9037], ["O", "1a", 0.2373, 0.6965, 0.3676], ["O", "1a", 0.2554, 0.3035, 0.6315], ["O", "1a", 0.2823, 0.8311, 0.0925], ["O", "1a", 0.312, 0.28, 0.1109], ["O", "1a", 0.3789, 0.9242, 0.2868], ["O", "1a", 0.4081, 0.3707, 0.3081], ["O", "1a", 0.4349, 0.8957, 0.7695], ["O", "1a", 0.4545, 0.5056, 0.0306], ["O", "1a", 0.4778, 0.0327, 0.4959], ["O", "1a", 0.5121, 0.4811, 0.5087], ["O", "1a", 0.5849, 0.1187, 0.6896], ["O", "1a", 0.6079, 0.5732, 0.7035], ["O", "1a", 0.6362, 0.0951, 0.1726], ["O", "1a", 0.6543, 0.7097, 0.4276], ["O", "1a", 0.6786, 0.2302, 0.8961], ["O", "1a", 0.7146, 0.6765, 0.9071], ["O", "1a", 0.7777, 0.321, 0.0905], ["O", "1a", 0.8118, 0.7672, 0.1035], ["O", "1a", 0.8368, 0.2972, 0.5697], ["O", "1a", 0.855, 0.9014, 0.8279], ["O", "1a", 0.8794, 0.4348, 0.2943], ["O", "1a", 0.9124, 0.8827, 0.3075], ["O", "1a", 0.9779, 0.5226, 0.4911]], "relaxed_in": "r²SCAN+U (U = 2.3 eV on Co, 2.5 eV on Fe and 2.7 eV on Mo)", "starting_structure": "a calculated one from the Materials Project"}, "ground_state": {"method": "r²SCAN+U", "program": "dft", "energy_above_hull_meV_per_atom": 11, "magnetic_order": "ferrimagnetic"}, "notes_on_the_results": {"notes": ["It was stopped before it finished.", "The remaining notes are on the crystal's structure and ground state.", "The crystal's relaxation began in space group I4/m with 50 atoms in the primitive cell, and didn't keep that symmetry.", "By learned potentials' estimate, a mixture with Sr₂₀CoFe₉Mo₁₀O₆₀ (from the Materials Project, space group P-1), which is not calculated here, lies about 4 meV per atom below the lowest calculated mixture of competing phases. That is too little for an estimate to count, so the energy above the hull may be too low. The estimate rests on a structure that a learned potential relaxed, and DFT didn't.", "The lowest calculated mixture of competing phases rests on the fitted energy of Co, with which that metal's compounds are usually off by 0.1 eV for each of its atoms, and seldom by over 0.3. Alloys and other metal-rich compounds of Co are left out in r²SCAN+U, and one of them might lower the mixture."]}, "run_times": {"this_calculation": ["HSE06 single point with band energies, 2 runs (50 atoms, 12 k-points, bands at 8 k-points, spin-polarised): 2.8 to 5.6 min each on 32 vCPUs.", "PBEsol+U single point, 2 runs (50 atoms, 8 k-points, spin-polarised): 18 to 35 s each on 16 vCPUs (Intel Xeon).", "PBEsol+U search for the lowest filling of the orbitals (50 atoms, 8 k-points, spin-polarised, light settings): 13 min on 16 vCPUs (Intel Xeon).", "r²SCAN+U single point with independent-particle optics, unfinished (50 atoms, 80 k-points, 239 empty bands, spin-polarised): 6.3 h on 16 vCPUs (Intel Xeon).", "Together these used 108 vCPU-hours."]}}